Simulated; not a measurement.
{"step": "CNH2* → NH2* + C*", "face": "RuAl(110)", "about": "Part of a network of reactions for the thermal atomic layer deposition of RuAl on itself. The slab was cut from the crystal at rev-vdW-DF2's lattice (a = 2.993 Å), and is 6.3 Å thick, with its lowest 50% of atoms held and Al and Ru outermost. In rev-vdW-DF2 its surface energy is 42% above that of the lowest face that was tried, (100), at chemical potentials midway between those of the film's equilibria with its two neighbouring solids. In rev-vdW-DF2's tests of this slab with Cl, CO and an adatom, a finer k-mesh than the energies' moved an energy of adsorption by up to 0.007 eV (0.4%), a wider cell (where the site was the same) by 0.01 eV (0.6%), and more held layers by 0.05 eV (2.7%), where the percentages are of those energies' mean size. The clean slab has no moment in rev-vdW-DF2, but r²SCAN+rVV10 has a magnetic state that is 1 meV an atom lower, which isn't used.", "method": "Plane-wave PAW DFT in our DFT code. rev-vdW-DF2 made the structures and vibrations, from starts that learned potentials proposed, and r²SCAN+rVV10, optB88-vdW and RPBE are single points on those structures. optB88-vdW is close kin to rev-vdW-DF2, so their agreement shows little, and RPBE has no dispersion, so it binds large fragments too weakly. A star marks what is adsorbed. Each fragment is alone in its cell on a clean face, where a film that grows is crowded and rough. Energies are electronic, with no zero-point energy unless they say so. The slab is Al32Ru32, with its lowest 32 atoms held, in a cell of 1.01 nm² by 22.5 Å, with a dipole correction. Its k-mesh is 2×2 shifted for structures and 3×3 for energies, which are extrapolated from a Gaussian smearing of 0.2 eV. Each energy had a search for lower electronic states. rev-vdW-DF2's also tested for a magnet, and the other methods have spin only where it found one. Wavenumbers are with the slab held still, so by the reduced mass the stretch of a bond to one of its atoms is too low, by up to about half where that atom is much the lighter. Reactants and products are each at their lowest found, and apart, from runs that aren't among those timed here. Atoms count as bonded within 1.22 times the sum of their covalent radii plus 0.1 Å, and hollows of different stacking aren't told apart.", "search": "The learned potential PET-MAD began 18 scans and 40 guesses with the bonds half made, and refined the lowest, which it also tried at 24 other places. Another learned potential climbed from 32 copies of the lowest tops. DFT tried 1 of the lowest paths, and a lower one may exist. Moves between sites and conformers are taken to be faster than the step. One calculator jumped between all these structures, which is the likely cause of any warning on its trajectory's energy.", "known_errors": ["Against 15 barriers of small molecules on Ru, Rh, Ir and NiAl, derived from measurements (three are those of functionals that match molecular beams, one of them RPBE), the mean absolute error was 0.41 eV (46% of the mean size) in rev-vdW-DF2, 0.50 (55%) in r²SCAN+rVV10, 0.35 (39%) in optB88-vdW and 0.16 (18%) in RPBE. On average rev-vdW-DF2 put the 7 from the gas 0.56 eV (77%) too low, the 5 splittings on the surface 0.29 eV (31%) too low and the 3 recombinations 0.28 eV (22%) too high. In rev-vdW-DF2, 29 differences between them of over 0.2 eV (0.87 on average) were 58% off, and 86% had the right sign. So rev-vdW-DF2 missed our pass mark (0.2 eV and 25%, with differences under 50% off and 85% right in sign). RPBE met it. Trends between faces are barely tested. No measured case had a halogen, a precursor or a large ligand, or was on Mo or a silicide.", "A random 162 steps were searched again on PET-MAD alone, about three times as hard and from another seed. In rev-vdW-DF2 its top was over 0.1 eV lower (about 14% of a typical barrier) in 24, and that much higher in 11. Only 10 of the lower ones were converged saddles that lead to the products, and those were at most 0.5 eV lower.", "As a test of the program alone, VASP made r²SCAN+rVV10 single points on the same structures for 1099 steps of smaller fragments without spin. Its barriers differed from our DFT code's by a mean 0.004 eV (0.6% of their mean size), and by at most 0.03."], "outcome": "The top is a saddle that was converged on DFT's forces, with a negative curvature along its mode. DFT relaxations from its two sides gave the structures before and after it. Those could stop at 0.05 eV/Å, so either may be a shelf and no true minimum.", "top_above_the_reactants_eV": {"rev-vdW-DF2": 1.24, "r²SCAN+rVV10": 1.29, "optB88-vdW": 1.19, "RPBE": 1.36, "range": "0.17 eV, 13% of their mean size (0.10 eV without RPBE)"}, "reaction_energy_eV": {"rev-vdW-DF2": 0.05, "r²SCAN+rVV10": -0.08, "optB88-vdW": 0.06, "RPBE": 0.19, "range": "0.27 eV, of values near zero (0.14 eV without RPBE)", "signs": "differ"}, "rates": {"about": "By transition-state theory, at kT/h over the highest in free energy of the top and the two sides, with no tunnelling, diffusion or count of equivalent paths. Where two fragments meet, a constant is per site, and is to be multiplied by both coverages. The adsorbate's atoms vibrate harmonically on a rigid slab, with imaginary modes and those under 50 cm⁻¹ raised to that, which understates the entropy of what is loosely bound.", "°C": [200, 300, 400], "forward": {"rev-vdW-DF2_zero_point_change_to_the_top_eV": -0.07, "rev-vdW-DF2_prefactor_over_the_top_at_300_°C_per_s": "2.9e+12", "log10_rate_constant_per_s": {"rev-vdW-DF2": [-0.1, 2.2, 3.7], "r²SCAN+rVV10": [-0.5, 1.7, 3.4], "optB88-vdW": [0.5, 2.6, 4.1], "RPBE": [-1.4, 1.1, 2.8], "range": [1.9, 1.5, 1.3], "range_without_RPBE": [1.0, 0.9, 0.7]}}, "backward": {"rev-vdW-DF2_zero_point_change_to_the_top_eV": -0.04, "rev-vdW-DF2_prefactor_over_the_top_at_300_°C_per_s": "6.4e+12", "log10_rate_constant_per_s": {"rev-vdW-DF2": [0.5, 2.7, 4.2], "r²SCAN+rVV10": [-1.4, 1.1, 2.9], "optB88-vdW": [1.1, 3.2, 4.7], "RPBE": [0.7, 2.9, 4.4], "range": [2.5, 2.1, 1.8], "range_without_RPBE": [2.5, 2.1, 1.8]}}}, "in_rev-vdW-DF2": {"apart": {"CNH2*": "C to 1 Al and 2 Ru", "C*": "C to 2 Al and 2 Ru", "NH2*": "N to 2 Ru"}, "along_the_path": {"before": {"eV_against_the_top_on_the_structures_mesh": -1.27, "parting_C1–N2_Å": 1.34, "bonded": "C to 1 Al and 2 Ru"}, "top": {"eV_against_the_top_on_the_structures_mesh": 0.0, "parting_C1–N2_Å": 2.07, "bonded": "C to 1 Al and 2 Ru; N to 1 Al"}, "after": {"eV_against_the_top_on_the_structures_mesh": -1.21, "parting_C1–N2_Å": 3.31, "bonded": "C to 2 Al and 2 Ru; N to 1 Al and 1 Ru"}}, "at_the_top": {"bonds_to_the_slab_Å": {"C1–Ru(s)": [1.89, 1.89], "C1–Al(s)": [2.29], "N2–Al(s)": [1.92]}, "own_bonds_Å": {"N2–H3": 1.02, "N2–H4": 1.02}, "bader_charge_e": -1.1, "bader_charges_e": {"C1": -0.65, "N2": -1.19, "H3": 0.37, "H4": 0.37}, "work_function_eV": {"clean": 4.91, "with_it": 4.61}, "d_band_centre_of_the_bonded_atoms_when_clean_eV": -0.83, "largest_move_of_a_slab_atom_Å": 0.11, "wavenumbers_cm-1": "347i 130 189 463 517 524 593 604 650 1487 3340 3452", "structure_Å": "C1 0.00 0.00 1.13; N2 1.53 -1.09 1.99; H3 1.11 -1.82 2.57; H4 2.08 -0.44 2.58; Al(s) 1.66 -1.18 0.08; Ru(s) -1.03 -1.14 0.03; Ru(s) 0.73 1.35 0.03"}}, "run_times": ["a search for a fragment's poses with the learned potential PET-MAD (68 atoms): 240 s on 16 vCPUs (Intel Xeon).", "a search for a step's saddles with the learned potential PET-MAD (68 atoms): 653 s on 16 vCPUs (AMD EPYC).", "rev-vdW-DF2 search for a saddle and its ends in our DFT code, with the learned potential PET-MAD choosing the steps (68 atoms): 812 s on 16 vCPUs (Intel Xeon).", "rev-vdW-DF2 relaxation of a slab in our DFT code (64 atoms): 22 s on 16 vCPUs (AMD EPYC).", "rev-vdW-DF2 single point on a slab in our DFT code, with a search for lower electronic states, 3 runs (64 to 68 atoms): 40 to 566 s each on 16 vCPUs (AMD EPYC, Intel Xeon).", "r²SCAN+rVV10 single point on a slab in our DFT code, with a search for lower electronic states, 2 runs (64 to 68 atoms): 60 to 132 s each on 16 vCPUs (AMD EPYC, Intel Xeon).", "optB88-vdW single point on a slab in our DFT code, with a search for lower electronic states, 2 runs (64 to 68 atoms): 52 to 61 s each on 16 vCPUs (Intel Xeon).", "RPBE single point on a slab in our DFT code, with a search for lower electronic states, 2 runs (64 to 68 atoms): 22 to 34 s each on 16 vCPUs (Intel Xeon).", "searches for saddles and their ends with a learned potential, and not DFT (68 atoms): 7 s on one shared H100.", "rev-vdW-DF2 force constants of an adsorbate by finite differences in our DFT code (68 atoms): 329 s on 16 vCPUs (AMD EPYC)."]}